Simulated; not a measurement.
{"formula": "LuAuIn", "space_group": "P-62m", "property": "orbital make-up of the electronic states", "method": {"name": "r²SCAN, with Löwdin's projections of the states", "program": "our DFT code", "known_error": "In our tests on 61 crystals, our DFT code and VASP agreed within 0.05 eV on a centre and 1 point on a share nine times in ten, but another choice of orbitals often changes a share by 10 to 60% of itself, and typically moves a centre by 0.1 eV, or by 0.3 for an early metal's d and 0.7 for a metal's p."}, "notes": ["Our DFT code projects the states on free atoms' orbitals, made orthogonal by Löwdin's method, and our own script averages over energy, so counts and shares are approximate.", "A shell's centre is the mean energy of the middle 80% of its filled states, over all its element's atoms, and its marks are the means around their 10% and 90% points. Its count includes its share of the bonds, so a formally empty shell has one too.", "Energies are from the Fermi level, and states are counted down to −12 eV, or −17 for Lu 5d, In 5s and In 5p. A shell may have gaps between its marks, so its centre is a mean and needn't be a level. Weight in a distant band can pull a mark far out, and the centre too.", "Densities of states are of both spins, and are converged to about 5%, except beside narrow peaks and in dips. Those at the Fermi level are averaged over about 0.1 eV, so beside a steep edge they take in its tail.", "The rest of the states lies in shells that aren't named, such as most elements' outer s, or in no orbital, as between the atoms. Most metals' empty p shells aren't projected on, so their neighbours' counts and shares take in part of that weight.", "The d shell of Lu is wide enough to take in part of the neighbours' states, so its weight in the filled states and at the Fermi level can be too high.", "r²SCAN puts Lu's filled 4f levels too high, so their centre is too shallow.", "These states are calculated without spin–orbit coupling, which would split Au 5d, In 5p and Lu 4f."], "structure": {"cell": {"a": 7.67, "c": 3.847}, "sites": [["Lu", "3f", 0.4015, 0, 0], ["Au", "1a", 0, 0, 0], ["Au", "2d", "1/3", "2/3", 0.5], ["In", "3g", 0.735, 0, 0.5]], "relaxed_in": "r²SCAN", "starting_structure": "a calculated one from the Materials Project"}, "values": {"filled_shells": {"Lu 5d": {"electrons_per_atom": 2.2, "centre_eV": -2.84, "lower_mark_eV": -6.7, "upper_mark_eV": -0.4}, "Lu 4f": {"electrons_per_atom": 14.0, "centre_eV": -5.53, "lower_mark_eV": -5.7, "upper_mark_eV": -5.3}, "Au 5d": {"electrons_per_atom": 9.5, "centre_eV": -5.42, "lower_mark_eV": -6.2, "upper_mark_eV": -4.5}, "In 5s": {"electrons_per_atom": 1.1, "centre_eV": -6.24, "lower_mark_eV": -8.8, "upper_mark_eV": -2.3}, "In 5p": {"electrons_per_atom": 2.5, "centre_eV": -3.07, "lower_mark_eV": -6.8, "upper_mark_eV": -0.6}}, "states_at_the_fermi_level_per_eV_per_atom": 0.3, "mean_states_per_eV_per_atom_in_ranges_from_the_fermi_level": {"−1.5 to 0 eV": 0.48, "−0.3 to 0 eV": 0.31, "0 to 0.3 eV": 0.25, "0 to 1.5 eV": 0.46}, "shares_at_the_fermi_level_percent": {"Lu 5d": 49, "In 5p": 28, "Au 5d": 6, "In 5s": 3, "the rest": 15}, "states_at_the_fermi_level_per_eV_per_atom_of_its_element": {"Lu 5d": 0.44, "Lu 4f": 0.001, "Au 5d": 0.053, "In 5s": 0.024, "In 5p": 0.25}}, "ground_state": {"method": "r²SCAN", "program": "our DFT code", "energy_above_hull_meV_per_atom": 0, "magnetic_order": "none"}, "notes_on_the_results": {"notes": ["Within 1.5 eV of the Fermi level the density of states, per eV and atom and averaged over about 0.1 eV, is highest (0.86) at +1.40 eV. Within 1.5 eV of the Fermi level it is lowest (0.19) at +0.35 eV."]}, "run_times": {"this_property": ["Our DFT code, r²SCAN single point with density of states (9 atoms, 324 k-points, 1,700-point k-mesh for the density of states): 33 s on 16 vCPUs (AMD EPYC)."]}}